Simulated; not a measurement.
{"formula": "Li8TaNb7O24", "space_group": "R3", "property": "Pockels effect", "method": {"name": "r²SCAN perturbation theory for χ⁽²⁾, the Raman tensors, the Born charges and the vibrations at Γ, in a clamped cell at 0 K and at low optical frequency", "program": "The DFT code, with our own scripts for combining those by Veithen, Gonze and Ghosez's formula", "known_error": "In our tests on ten bulk crystals with gaps over 1.5 eV in r²SCAN, a main entry was typically 16% from the measured one and 0.6 to 1.3 times it, but three or four times off against films of AlN and GaN, and other entries were rougher."}, "notes": ["r is in Voigt's notation, with x along a and z along c. Symmetry gives the entries that aren't listed, and all change sign in the inverted crystal.", "Each largest value is over all polarisations of the light and directions of the field. The field's sense, which isn't given, is the one that makes r positive, and its parts' signs follow that.", "A field E changes the refractive index n by −n³rE/2.", "The values leave out spin–orbit coupling.", "The remaining notes are on the crystal's structure and ground state.", "In a wide-gap oxide of Ti, V, Nb, Ta, Mo or W, the gap in r²SCAN is typically 0 to 15% below the measured edge of absorption, by our tests."], "structure": {"cell": {"a": 10.274, "c": 13.874}, "sites": [["Li", "3a", 0, 0, 0], ["Li", "3a", 0, 0, 0.4978], ["Li", "9b", 0.0001, 0.4999, 0.4984], ["Li", "9b", 0.1666, 0.8326, 0.3323], ["Ta", "3a", 0, 0, 0.7836], ["Nb", "3a", 0, 0, 0.2802], ["Nb", "9b", 0.0021, 0.5017, 0.281], ["Nb", "9b", 0.1666, 0.8334, 0.1135], ["O", "9b", 0.0222, 0.1717, 0.2171], ["O", "9b", 0.022, 0.3508, 0.7168], ["O", "9b", 0.0225, 0.6721, 0.2174], ["O", "9b", 0.0237, 0.8515, 0.7173], ["O", "9b", 0.1494, 0.4777, 0.217], ["O", "9b", 0.1497, 0.6719, 0.7173], ["O", "9b", 0.1616, 0.0185, 0.8834], ["O", "9b", 0.1615, 0.1445, 0.3839]], "relaxed_in": "r²SCAN", "starting_structure": "an ordered model of a disordered alloy, made by putting other elements into a structure from the Materials Project or the Crystallography Open Database and relaxing it with the learned potential PET-OMat"}, "values": {"largest_r_pm_per_V": 26.8, "largest_n3r_pm_per_V": 281, "largest_n3r_over_the_permittivity_along_the_field_pm_per_V": 10.7, "of_the_largest_r": {"light_polarised": "at θ = 27° from z and φ = 30° from x", "field": "at θ = 32° from z and φ = 30° from x", "electrons_part_pm_per_V": 3.29, "ions_part_pm_per_V": 23.5, "clamped_permittivity_along_the_field": 29.5, "vibrations_that_give_most": [{"frequency_cm-1": 247, "part_pm_per_V": 12.1, "kinetic_energy": "69% on O, 19% on Nb and 11% on Li"}, {"frequency_cm-1": 155, "part_pm_per_V": 3.8, "kinetic_energy": "65% on O and 27% on Nb"}, {"frequency_cm-1": 626, "part_pm_per_V": 3.51, "kinetic_energy": "97% on O"}]}, "of_the_largest_n3r_over_the_permittivity": {"light_polarised": "along c", "field": "along c", "refractive_index": 2.177, "r_pm_per_V": 26.4, "electrons_part_pm_per_V": 3.97, "ions_part_pm_per_V": 22.4, "clamped_permittivity_along_the_field": 25.4, "vibrations_that_give_most": [{"frequency_cm-1": 247, "part_pm_per_V": 16.7, "kinetic_energy": "69% on O, 19% on Nb and 11% on Li"}, {"frequency_cm-1": 626, "part_pm_per_V": 4.54, "kinetic_energy": "97% on O"}]}, "r_pm_per_V": {"r33": -26.4, "r51": -16.2, "r13": -8.95, "r22": 4.88, "r11": 0.12, "r41": -0.01}, "electrons_parts_pm_per_V": {"r33": -3.97, "r51": -1.05, "r13": -1.0, "r22": 0.1, "r11": 0.02, "r41": 0.0}, "ions_parts_pm_per_V": {"r33": -22.4, "r51": -15.2, "r13": -7.95, "r22": 4.78, "r11": 0.1, "r41": 0.0}, "refractive_indices_for_light_polarised": {"across c": 2.224, "along c": 2.177}}, "ground_state": {"method": "r²SCAN", "program": "dft", "energy_above_hull_meV_per_atom": 0, "magnetic_order": "none"}, "notes_on_the_results": {"notes": ["The electrons' response keeps r²SCAN's own gap, which is about 4.1 eV on its k-mesh, though a mesh can miss the band edges. The cell is clamped, as above its acoustic resonances, so the part that a piezoelectric strain adds is left out.", "The product n³r is largest for about the same light and field as r."]}, "run_times": {"this_property": ["r²SCAN DFPT Raman tensors and χ⁽²⁾ with their ground state (40 atoms, 2×2×2 k-mesh, 3×3×3 k-mesh for the density and further k-points of its own for the field's response): 83 s on 16 vCPUs (AMD EPYC 9R45).", "r²SCAN DFPT Γ-point phonons, permittivity and Born charges with their ground state (40 atoms, 3×3×3 k-mesh, further k-points of its own for the field's response): 2.0 min on 16 vCPUs (AMD EPYC).", "Together these used 55 vCPU-minutes."]}}